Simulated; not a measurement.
{"formula": "Sc10Ge3Te3", "space_group": "P-62m", "property": "magnetic moments under pressure", "method": {"name": "r²SCAN, from cells of slightly less and more volume with the shape and atoms relaxed, at 0 K", "program": "dft", "known_error": "In our tests of r²SCAN on three strongly magnetic metals, the net moment's fall with pressure was within 12% of the measured one in two of them, but three times too small in YFe₂, and in 29 crystals whose d ln m/d ln V was 1 or more, another meta-GGA found no magnetic order in half, and typically differed by a factor of two in the rest."}, "notes": ["The values leave out spin–orbit coupling.", "The remaining notes are on the crystal's structure and ground state.", "r²SCAN can give a metal moments that are too large, or that the real one lacks, and can choose the wrong order."], "structure": {"cell": {"a": 8.237, "c": 5.81}, "sites": [["Sc", "3f", 0.2465, 0, 0], ["Sc", "3g", 0.7531, 0, 0.5], ["Sc", "4h", "1/3", "2/3", 0.2415], ["Ge", "3f", 0.6169, 0, 0], ["Te", "3g", 0.3897, 0, 0.5]], "relaxed_in": "r²SCAN", "starting_structure": "a calculated one from the Alexandria database"}, "values": {"log_moment_slope_with_log_volume": 2.17, "hydrostatic_bulk_modulus_GPa": 81.2}, "ground_state": {"method": "r²SCAN", "program": "dft", "energy_above_hull_meV_per_atom": 56, "magnetic_order": "ferromagnetic"}, "notes_on_the_results": {"notes": ["With 2% less and more volume (steps of 0.02 in ln V), and the shape and atoms relaxed, in the same magnetic order, the pressure changes by +1.69 and −1.55 GPa, which is a bulk modulus of 81.2 GPa. Each 1% of volume changes a by 0.29% and c by 0.41%.", "The integral of the spin density's size, which is 0.23 μB per atom, changes by −4.26% when squeezed and by +4.41% when stretched, so d ln m/d ln V is 2.17. The net moment changes by −0.121 and +0.119 μB per formula unit."]}, "run_times": {"this_property": ["r²SCAN relaxation in a fixed cell, 5 runs (16 atoms, 324 k-points, spin-polarised): from 47 s (1 step) to 89 s (3 steps) on 16 vCPUs (AMD EPYC), summing to 5.7 min."]}}